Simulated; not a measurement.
{"formula": "BaMg2Ag2", "space_group": "I4/mmm", "property": "Bader charges", "method": {"name": "r²SCAN, with Bader's analysis of the density", "program": "our DFT code", "known_error": "In our tests on over 100 crystals, our DFT code's and VASP's mean charges of an element differed by 0.01 e in the median, and by about 0.3 e at most, in perchlorates, where our DFT code's match a calculation with all the electrons."}, "notes": ["A Bader charge is not an oxidation state: in a salt it's usually smaller, and in an alloy it also counts how the atoms share the space.", "Our own script averages the atoms' charges, and gives any maximum of the density on a bond between two like atoms of a non-metal or metalloid to those atoms.", "Electrons between the atoms, as in an electride, count as an atom's unless the density has a maximum there."], "structure": {"cell": {"a": 4.557, "c": 12.805}, "sites": [["Ba", "2a", 0, 0, 0], ["Mg", "4d", 0, 0.5, 0.25], ["Ag", "4e", 0, 0, 0.3848]], "relaxed_in": "r²SCAN", "starting_structure": "a calculated one from the Open Quantum Materials Database"}, "values": {"mean_charges_e": {"Ba": 1.22, "Mg": 1.23, "Ag": -1.85}, "mean_basin_volumes_Å3": {"Ba": 29.3, "Mg": 10.8, "Ag": 41.0}}, "ground_state": {"method": "r²SCAN", "program": "our DFT code", "energy_above_hull_meV_per_atom": 14, "magnetic_order": "none"}, "run_times": {"this_property": ["Our DFT code, r²SCAN single point with Bader charges (5 atoms, 800 k-points): 12 s on 4 vCPUs (AMD EPYC)."]}}